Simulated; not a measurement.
{"formula": "C", "crystal": "diamond", "space_group": "Fd-3m", "property": "how much a point defect lowers the lattice thermal conductivity", "of": {"defect": "Ni on C's site", "site": "8a (0.125, 0.125, 0.125)", "charge": -1, "unpaired_electrons": 3, "guest's_distance_from_that_site_in_r²SCAN_Å": 0.0, "masses_amu": {"Ni": 58.7, "C": 12.0}, "1e20_per_cm3_as_percent_of_the_atoms": 0.056}, "series": ["Defects on C's site in diamond, at a charge of −1, as scatterers of heat", "Ni on C's site in diamond, at each charge, as a scatterer of heat", "Ni on C's site in different crystals, at a charge of −1, as a scatterer of heat"], "method": {"programs": "VASP 6.6.1 for the forces, phono3py 4.13 for three-phonon scattering and the Boltzmann equation, FourPhonon 1.3 for four-phonon scattering, and our own scripts for the sum over the three lowest branches, isotope scattering (by Tamura's formula), relaxations, force constants and T-matrix", "steps": ["The defect's spin and starting structure were taken from a separate search of ours in VASP, among several structures. By that search's energies in r²SCAN, set against HSE06's band edges, this is its stable charge for Fermi levels from 2.72 to 4.86 eV above the valence-band top, in a gap of 5.3 eV.", "It was relaxed in r²SCAN in supercells of 64 and 216 sites, and from r²SCAN's structure in HSE06 and in PBEsol in 64, each at that method's own lattice constants, in a uniform background charge, with its spin held. Since one k-point can distort a defect in the small supercell, r²SCAN relaxed it there with 4 symmetric ones, and the force that one alone then leaves was taken out of the other two methods' relaxations. Its distances and stretching constants are given for the large supercell in r²SCAN, and for the small one in the other two. ", "In each of those, force constants were calculated for the guest and its first neighbours, and for any far-moved or spin-bearing atoms and their neighbours, by moves of ±0.02 Å, with symmetry used for equivalent atoms. In r²SCAN's small supercell that was done for the nearest 17 atoms, out to about the second neighbours, and every method takes the outer ones' part from there. HSE06 and PBEsol take the change from the small supercell to the large one from r²SCAN. Further out, to about 7 Å, the change in the force constants comes from the defect's strain and the pure crystal's third-order constants.", "Each phonon's rate of scattering is the T-matrix's, which holds to all orders for one defect in an endless crystal (after Mingo and others, 2010). It's averaged over the defect's orientations, multiplied by the concentration, and added to the phonon's other rates. A rate that is given for a frequency is a weighted mean over the phonons within about 12% of it, each scaled to it as the fourth power (or within about 20% and as the square, for the pure crystal's). So near a sharp resonance it can be far from the rate at that very frequency. Mass and bonds interfere, so their separate parts don't add up to the whole. A resonance here is a frequency at which one scattering channel's phase shift rises through an odd multiple of π/2, where that channel scatters as strongly as it can. It may be sharp or very broad, and is counted only if the shift goes on by at least 0.1π before it falls back. The shifts are found with the crystal's spectrum smoothed over about 0.2% of its highest frequency, so a resonance that needs a sharper feature of that spectrum, such as a flat band's edge, isn't counted. In 200 tests on coarser grids of frequencies and wavevectors, 96% gave the same result within 3%. In the others the lowest resonance moved by up to 60%, or was found on only one grid.", "The pure crystal was relaxed in each method, at 0 K and with no thermal expansion. HSE06's was relaxed in r²SCAN with the hybrid's change in the forces and stress added, as found in a supercell of 64 atoms.", "Its harmonic force constants come from moving each atom by ±0.02 Å, in r²SCAN in a supercell of 216 atoms. HSE06's and PBEsol's are those, plus the method's own difference from r²SCAN in 64 atoms. Each supercell has one k-point, away from Γ, and a cutoff of 420 eV.", "Its third- and fourth-order constants were fitted to the forces in small, randomly shaken supercells, in r²SCAN and in PBEsol. HSE06 has no fit of its own. It takes r²SCAN's, with the third order multiplied by 1.06, the ratio of the two methods' cubic forces in one shaken supercell.", "The conductivity is the lattice's alone, with three-phonon, four-phonon and natural isotope scattering, and is a mean over directions unless one is named. Relaxation times were summed over a mesh of 29,791 wavevectors, except in the three lowest branches, which our own script summed over 6,000 distinct ones that crowd towards Γ. There the three- and four-phonon rates are interpolated, with the three-phonon ones near Γ calculated on meshes two and four times as fine. For longer waves than were calculated, both are taken to fall as the square of the frequency. What the full solution of the Boltzmann equation adds to the relaxation times' result was taken from a mesh of 9,261 wavevectors, and the tunnelling between branches was added."], "known_error": "This method missed our pass mark against measurements at 300 K. For 11 impurities that give few free carriers, r²SCAN's added thermal resistivity is typically off by a factor of 1.6, either way, where the mark was 1.5. The worst three are off by 2.5 to 3, and the conductivity itself typically by 22%. Of 21 pairs of their samples that differ clearly, 15 are in the right order. A twelfth impurity gave no result. It's much worse for dopants that give free carriers. For five in Si, 3C-SiC and GaN, the measured added resistivity is typically four times r²SCAN's, and can be far more, probably because the carriers' own scattering is left out. So these values aren't those of a crystal with that many free carriers. The change in the force constants is cut off beyond the nearest atoms, in every method alike. Against r²SCAN's own forces for a frozen sound wave, on ten dopants, that put the bonds' part of the scattering off by about 10% in the middle of the acoustic band, and by a typical factor of 1.5 (2.7 at worst) at the lowest frequencies tested, either way. Against published calculations of 12 defects, r²SCAN's added resistivity is within 40% for nine. For three shallow dopants it's about two to four times smaller than theirs, which we haven't explained."}, "results": {"r²SCAN": {"mean_conductivity_at_300_K_without_free_carriers_W_per_m_K": {"pure": 2250, "1e17 per cm³": 2230, "1e18 per cm³": 2090, "1e19 per cm³": 1480, "1e20 per cm³": 568, "1e21 per cm³": 176}, "defects_per_cm3_that_lower_it_by": {"a tenth": 1.5e+18, "half": 2.3e+19}, "with_1e20_defects_per_cm3": {"fall_at_300_K_percent": 75, "added_thermal_resistivity_at_300_K_m_K_per_kW": 1.3, "conductivity_at_300_K_with_part_of_the_scattering_W_per_m_K": {"the change of mass alone": 612, "the change of the bonds alone": 901}, "other_conductivities_W_per_m_K": {"at 200 K": {"pure": 4770, "with_defects": 936}, "at 400 K": {"pure": 1540, "with_defects": 495}, "at 600 K": {"pure": 964, "with_defects": 427}, "with boundaries that limit free paths to 20 nm, at 300 K": {"pure": 77.9, "with_defects": 63.2}, "with boundaries that limit free paths to 100 nm, at 300 K": {"pure": 314, "with_defects": 171}, "with boundaries that limit free paths to 1000 nm, at 300 K": {"pure": 1220, "with_defects": 329}}, "below_which_half_of_the_heat_is_carried_by_relaxation_times_at_300_K": {"frequency_THz": {"pure": 14}, "free_path_nm": {"pure": 500}}, "mean_scattering_rates_of_phonons_at_300_K_per_ns": {"4 THz": {"by_the_defects": 1.3, "by_their_mass_alone": 0.82, "by_their_bonds_alone": 0.15, "in_the_pure_crystal": 4.3}, "6 THz": {"by_the_defects": 18, "by_their_mass_alone": 6.3, "by_their_bonds_alone": 0.79, "in_the_pure_crystal": 8.7}, "8 THz": {"by_the_defects": 670, "by_their_mass_alone": 41, "by_their_bonds_alone": 2.8, "in_the_pure_crystal": 13}, "12 THz": {"by_the_defects": 67, "by_their_mass_alone": 350, "by_their_bonds_alone": 31, "in_the_pure_crystal": 19}, "16 THz": {"by_the_defects": 100, "by_their_mass_alone": 87, "by_their_bonds_alone": 180, "in_the_pure_crystal": 21}, "24 THz": {"by_the_defects": 100, "by_their_mass_alone": 74, "by_their_bonds_alone": 92, "in_the_pure_crystal": 40}}}, "lowest_resonance": {"frequency_THz": 8.1}, "the_guest's_neighbours": [{"to": "4 C", "distance_Å": 1.77, "stretching_constant_eV_per_Å2": 22.9}], "C's_neighbours_in_the_pure_crystal": [{"to": "4 C", "distance_Å": 1.54, "stretching_constant_eV_per_Å2": 13.8}], "principal_stiffnesses_against_moving_that_atom_alone_eV_per_Å2": {"Ni": [37.2, 37.2, 37.2], "C in the pure crystal": [46.2, 46.2, 46.2]}}, "HSE06": {"mean_conductivity_at_300_K_without_free_carriers_W_per_m_K": {"pure": 2510, "1e17 per cm³": 2490, "1e18 per cm³": 2320, "1e19 per cm³": 1630, "1e20 per cm³": 624, "1e21 per cm³": 192}, "defects_per_cm3_that_lower_it_by": {"a tenth": 1.4e+18, "half": 2.2e+19}, "with_1e20_defects_per_cm3": {"fall_at_300_K_percent": 75, "added_thermal_resistivity_at_300_K_m_K_per_kW": 1.2, "conductivity_at_300_K_with_part_of_the_scattering_W_per_m_K": {"the change of mass alone": 677, "the change of the bonds alone": 1010}, "other_conductivities_W_per_m_K": {"at 200 K": {"pure": 5440, "with_defects": 1030}, "at 400 K": {"pure": 1700, "with_defects": 539}, "at 600 K": {"pure": 1060, "with_defects": 466}, "with boundaries that limit free paths to 20 nm, at 300 K": {"pure": 79.3, "with_defects": 64.6}, "with boundaries that limit free paths to 100 nm, at 300 K": {"pure": 323, "with_defects": 177}, "with boundaries that limit free paths to 1000 nm, at 300 K": {"pure": 1300, "with_defects": 344}}, "below_which_half_of_the_heat_is_carried_by_relaxation_times_at_300_K": {"frequency_THz": {"pure": 14}, "free_path_nm": {"pure": 580}}, "mean_scattering_rates_of_phonons_at_300_K_per_ns": {"4 THz": {"by_the_defects": 1.2, "by_their_mass_alone": 0.77, "by_their_bonds_alone": 0.15, "in_the_pure_crystal": 3.3}, "6 THz": {"by_the_defects": 18, "by_their_mass_alone": 5.8, "by_their_bonds_alone": 0.8, "in_the_pure_crystal": 6.9}, "8 THz": {"by_the_defects": 690, "by_their_mass_alone": 37, "by_their_bonds_alone": 2.9, "in_the_pure_crystal": 11}, "12 THz": {"by_the_defects": 66, "by_their_mass_alone": 370, "by_their_bonds_alone": 33, "in_the_pure_crystal": 17}, "16 THz": {"by_the_defects": 99, "by_their_mass_alone": 91, "by_their_bonds_alone": 180, "in_the_pure_crystal": 19}, "24 THz": {"by_the_defects": 100, "by_their_mass_alone": 74, "by_their_bonds_alone": 95, "in_the_pure_crystal": 38}}}, "lowest_resonance": {"frequency_THz": 8.1}, "the_guest's_neighbours": [{"to": "4 C", "distance_Å": 1.75, "stretching_constant_eV_per_Å2": 24.5}], "C's_neighbours_in_the_pure_crystal": [{"to": "4 C", "distance_Å": 1.53, "stretching_constant_eV_per_Å2": 15.6}], "principal_stiffnesses_against_moving_that_atom_alone_eV_per_Å2": {"Ni": [37.8, 38.0, 38.0], "C in the pure crystal": [48.9, 48.9, 48.9]}}, "PBEsol": {"mean_conductivity_at_300_K_without_free_carriers_W_per_m_K": {"pure": 2220, "1e17 per cm³": 2200, "1e18 per cm³": 2060, "1e19 per cm³": 1480, "1e20 per cm³": 572, "1e21 per cm³": 174}, "defects_per_cm3_that_lower_it_by": {"a tenth": 1.5e+18, "half": 2.4e+19}, "with_1e20_defects_per_cm3": {"fall_at_300_K_percent": 74, "added_thermal_resistivity_at_300_K_m_K_per_kW": 1.3, "conductivity_at_300_K_with_part_of_the_scattering_W_per_m_K": {"the change of mass alone": 618, "the change of the bonds alone": 898}, "other_conductivities_W_per_m_K": {"at 200 K": {"pure": 4770, "with_defects": 936}, "at 400 K": {"pure": 1510, "with_defects": 497}, "at 600 K": {"pure": 934, "with_defects": 425}, "with boundaries that limit free paths to 20 nm, at 300 K": {"pure": 79.5, "with_defects": 64.7}, "with boundaries that limit free paths to 100 nm, at 300 K": {"pure": 319, "with_defects": 175}, "with boundaries that limit free paths to 1000 nm, at 300 K": {"pure": 1210, "with_defects": 334}}, "below_which_half_of_the_heat_is_carried_by_relaxation_times_at_300_K": {"frequency_THz": {"pure": 14}, "free_path_nm": {"pure": 490}}, "mean_scattering_rates_of_phonons_at_300_K_per_ns": {"4 THz": {"by_the_defects": 1.4, "by_their_mass_alone": 0.88, "by_their_bonds_alone": 0.16, "in_the_pure_crystal": 4.1}, "6 THz": {"by_the_defects": 24, "by_their_mass_alone": 6.8, "by_their_bonds_alone": 0.87, "in_the_pure_crystal": 8.2}, "8 THz": {"by_the_defects": 700, "by_their_mass_alone": 48, "by_their_bonds_alone": 3.2, "in_the_pure_crystal": 13}, "12 THz": {"by_the_defects": 61, "by_their_mass_alone": 310, "by_their_bonds_alone": 47, "in_the_pure_crystal": 19}, "16 THz": {"by_the_defects": 110, "by_their_mass_alone": 80, "by_their_bonds_alone": 160, "in_the_pure_crystal": 22}, "24 THz": {"by_the_defects": 100, "by_their_mass_alone": 77, "by_their_bonds_alone": 84, "in_the_pure_crystal": 42}}}, "lowest_resonance": {"frequency_THz": 7.8}, "the_guest's_neighbours": [{"to": "4 C", "distance_Å": 1.76, "stretching_constant_eV_per_Å2": 22.8}], "C's_neighbours_in_the_pure_crystal": [{"to": "4 C", "distance_Å": 1.54, "stretching_constant_eV_per_Å2": 14.2}], "principal_stiffnesses_against_moving_that_atom_alone_eV_per_Å2": {"Ni": [35.4, 35.4, 35.6], "C in the pure crystal": [45.1, 45.1, 45.1]}}}, "agreement": "At 300 K, 1e20 of these defects per cm³ lower the mean conductivity by 75% in r²SCAN, 75% in HSE06 and 74% in PBEsol. So the methods agree closely on the added resistivity, whose largest value is 1.09 times the smallest. Beside that of the C that it replaces, the guest's mean stiffness is 20% lower in r²SCAN, 22% lower in HSE06 and 21% lower in PBEsol. In every method the change of mass alone scatters more than that of the bonds. The lowest resonance is at 8.1 THz in r²SCAN, 8.1 THz in HSE06 and 7.8 THz in PBEsol.", "structure": {"host": {"cell_in_Å": {"r²SCAN": {"a": 3.561}, "HSE06": {"a": 3.543}, "PBEsol": {"a": 3.555}}, "sites_in_r²SCAN": [["C", "8a", 0.125, 0.125, 0.125]], "origin_choice": 2, "starting_structure": "a measured one from the Crystallography Open Database"}, "the_guest's_place_in_r²SCAN_as_fractions_of_the_cell": [0.125, 0.125, 0.125], "nearby_atoms_in_r²SCAN_in_Å_from_the_guest_with_x_along_a_and_y_in_the_plane_of_a_and_b": [["Ni", 0.0, 0.0, 0.0], ["C", 1.02, -1.02, 1.02], ["C", 1.02, 1.02, -1.02], ["C", -1.02, 1.02, 1.02], ["C", -1.02, -1.02, -1.02], ["C", -0.02, -1.81, -1.81], ["C", 1.81, 0.02, -1.81], ["C", 1.81, -1.81, 0.02], ["C", -0.02, 1.81, 1.81], ["C", -1.81, -1.81, -0.02], ["C", -1.81, 0.02, 1.81], ["C", 1.81, 1.81, -0.02], ["C", 0.02, 1.81, -1.81], ["C", -1.81, -0.02, -1.81], ["C", -1.81, 1.81, 0.02], ["C", 0.02, -1.81, 1.81], ["C", 1.81, -0.02, 1.81]]}, "notes": {"on all the methods": ["These values are for this defect alone, spread at random, with no clusters or precipitates. The higher concentrations may be far more than the crystal can dissolve.", "A charged defect comes with free carriers or with other defects that balance its charge, and their own scattering is left out, as is any heat that carriers conduct. For a shallow dopant, the free carriers can scatter more than the dopant does.", "Scattering by the defect's spin, or by its hopping between equivalent distortions, is left out.", "In r²SCAN the defect has less symmetry in the small supercell than in the large one. So where HSE06 and PBEsol split neighbours or stiffnesses that are alike in r²SCAN, that's probably their small supercell's doing.", "Spin–orbit coupling is left out.", "In r²SCAN, the added resistivity at 1e20 per cm³ changes by 0.99% without the finest mesh of wavevectors, by relaxation times, and by 2.2% if the second neighbours' own force constants come from the strain alone.", "In the small supercell, one k-point leaves a force of up to 0.21 eV/Å in r²SCAN on the structure that was relaxed with several. So the defect feels its periodic images strongly there, and the other methods' differences from r²SCAN are less sure.", "The pure crystal's own force constants and scattering rates were calculated once beforehand, in 65 core-hours, which the runs below leave out.", "VASP prints its BRMIX warning once in a charged cell's first, rough run, since that starts from neutral atoms' density. That one is harmless."]}, "run_times": ["r²SCAN relaxation in VASP, 2 runs (64 to 216 atoms): 391 to 1,948 s each on 32 vCPUs (AMD EPYC).", "r²SCAN relaxation in VASP (64 atoms): 146 s on 16 vCPUs (AMD EPYC).", "r²SCAN force constants in VASP (64 atoms): 1,034 s on 16 vCPUs (AMD EPYC).", "the change in the force constants, and the supercell's stability, 4 runs: 1 to 2 s each on 4 vCPUs (AMD EPYC, Intel Xeon).", "r²SCAN force constants in VASP, 2 runs (216 atoms): 847 to 1,390 s each on 32 vCPUs (AMD EPYC, Intel Xeon).", "the T-matrix, and the Boltzmann equation in phono3py, 3 runs: 358 to 429 s each on 16 vCPUs (AMD EPYC, Intel Xeon).", "the scattering's phase shifts, for any resonances, 3 runs: 97 to 102 s each on 16 vCPUs (AMD EPYC).", "HSE06 relaxation in VASP (64 atoms): 257 s on 16 vCPUs (AMD EPYC).", "HSE06 single point, with the orbitals' phases, in VASP (64 atoms): 137 s on 16 vCPUs (Intel Xeon).", "HSE06 force constants in VASP (64 atoms): 1,275 s on 16 vCPUs (AMD EPYC).", "PBEsol relaxation in VASP (64 atoms): 52 s on 16 vCPUs (AMD EPYC).", "PBEsol force constants in VASP (64 atoms): 305 s on 16 vCPUs (AMD EPYC)."]}